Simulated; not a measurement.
{"defect": "a dangling bond on Si, backed by three O", "passivant": "S", "place": "3.2 Å into the amorphous SiO₂ from interface 2, strained Si₀.₅Ge₀.₅(001) under SiO₂", "stack": "SiO₂ on strained Si₀.₅Ge₀.₅(001)", "series": ["one dangling bond's passivants (at H113, a dangling bond on Si, backed by three O) in a stack of SiO₂ on strained Si₀.₅Ge₀.₅(001), by the passivant", "S on the dangling bonds in a stack of SiO₂ on strained Si₀.₅Ge₀.₅(001)", "S, at the dangling bond that H113 leaves in a stack of SiO₂ on Si(001) (model 3), and in stacks of the same bonding, by the channel's share of Ge"], "model": "The clean cell has 208 atoms and is 10.9 × 10.9 Å in the plane. It repeats 18 Å of Si₀.₅Ge₀.₅ and 12 Å of amorphous SiO₂, with no vacuum. In the plane the Si₀.₅Ge₀.₅ has r²SCAN's lattice constant of Si (a = 5.444 Å). The alloy is ordered, but its atoms that bond to the film's anions are all Si, and so are those that bear H. Its band edges are those of a 16-atom cell, which in r²SCAN lay within 0.06 eV (about 10% of the gap) of the mean of six random 64-atom ones. The film is one small, fully bonded network of about 2.2 g/cm³, which stands in for the glass. The channel's atoms with one, two and three bonds to O number 2, 5 and 2 at interface 1, and 2, 5 and 0 at interface 2. The cell has the bonds of a model of SiO₂ on Si(001). That is one of 48 networks that were annealed by switching bonds under a model of springs, with six H atoms on chosen sorts of site. The learned potential PET-MAD relaxed the lowest, and r²SCAN chose among eight for a low energy, a clean gap, a small field in the channel and a usual density. The cell was aged until 47 anneals and pushes with PET-MAD proposed nothing that r²SCAN put 0.01 eV lower. r²SCAN then relaxed its atoms and its period. A real interface has many local structures, and this is only one. The disorder of so small a cell leaves a built-in field of about 0.5 V/nm in the film, in HSE06, which shifts its levels with depth.", "method": "Plane-wave PAW DFT in our DFT code, with waves that fade out about a cutoff of 510 eV and end at 561, the one k-point (¼, ¼, ¼) and 0.01 eV of Gaussian smearing. The meta-GGA r²SCAN and the screened hybrid HSE06 each relaxed all the atoms, at a fixed lattice. The learned potential PET-MAD, which knows no charge, relaxed 22 starts of the bare defect and 38 with the passivant, and proposed their forms. Rough neutral single points, and then the relaxed states' orbitals, suggested which charges could be stable with the Fermi level between about -1.6 and 2.5 eV on HSE06's scale below. No charge past ±4 was tried, nor past ±2 in a cell that differs from the clean one only by an O atom or an added H. r²SCAN relaxed the likeliest forms, and any that were built by rule, with the charge +1, 0 or −1 when bare and +1, 0 or −1 with the passivant. In each charge that the passivated one held, it also relaxed any new form among the lowest two that another learned potential found from those forms and 32 or more distortions. For the passivated defect that search had two rounds, whose starts and forms are counted together, repeats included. The second had more and other distortions, and handed up to twice as many forms to r²SCAN. HSE06 relaxed the lowest of them, and further starts. Each charge's lowest state was then solved again with a free spin and a search for lower electronic states. A charge counts only if it stays at the defect, and its periodic images are removed by this study's own solution of Komsa and Pasquarello's model for layered dielectrics. The single points are only of the charges that HSE06 holds. So small a cell can't show a shallow level. A layer's band edges are calculated apart, in the same functional on a k-mesh, and lined up by the potential at its inner atoms. They are the bulk material's, and lack a thin layer's confinement, though a monolayer's are those of the lone sheet. A crystal's have r²SCAN's shift from spin–orbit coupling, which nothing else has, and a glass's lie in the tails of its bands. No energy has vibrations or temperature.", "known_errors": "Against 10 measured activation energies of H₂'s reaction with dangling bonds and of the H's loss, with zero-point terms, HSE06 was 0.35 eV off on average (16% of their size). That missed our marks, but beat predicting no change between like cases. The others' mean misses were: HISS 0.36 eV (17%), r²SCAN 0.39 eV (18%). At the Si and Ge of a channel, its barriers counted from H₂ in the gas were on average 0.33 eV too low (21%), and its energies to free an H atom 0.48 eV too high (18%). Some of the measured barriers count from H₂ dissolved in the oxide, which could move that first error by 0.1 eV (6%) either way. Those are all in Si, SiGe, SiC or SiO₂, and no other material's, passivant's or step's energy was checked. r²SCAN's anharmonic X–H stretches were on average 2.6% from 12 measured ones, some of them on free surfaces. That failed our check, as it did no better between like cases than predicting no change. Against 10 measured levels of dangling bonds at Si and SiC under SiO₂, HSE06 was 0.58 eV off on average (28% of the gap). That failed our check, as it did no better between like cases than predicting no change. On Si its +1/0 levels were on average 0.31 eV too low (28%), and its 0/−1 levels 0.13 eV too high (12%). On SiC those of a C adatom over a second-layer C, which may not be the measured centre, were 2.01 eV too high (62%). Against 46 measured levels of main-group defects in bulk crystals, placed in the middle of such stacks' channels, HSE06 gave a value for 43, and was 0.13 eV off on average (7% of the gap). That missed our marks, but beat predicting no change between like cases. Against 24 measured levels of transition metals placed likewise, HSE06 was 0.18 eV off on average (13% of the gap). That passed our check. Against 9 measured levels in insulators, which are less surely assigned, HSE06 gave a value for 7, and was 0.54 eV off on average (8% of the insulator's calculated gap), mostly too low. That missed our marks, but beat predicting no change between like cases. Against 36 measured valence offsets at insulators, HSE06 was 0.73 eV off on average (36% of their size), mostly too low. That missed our marks, but beat predicting no change between like cases. HSE06's isotropic hyperfine couplings were a median of 22% from 9 measured ones. That missed our marks, but beat predicting no change between like cases. This stack's HSE06 barrier for electrons from Si₀.₅Ge₀.₅ into amorphous SiO₂, as a mean over its interfaces, is 0.70 eV (23%) under one laboratory's measurement. A 4×4 k-mesh moved r²SCAN's formation energies of seven defects by up to 0.03 eV (about 1%) in a stack on Si that is 12 Å wide, and a Si vacancy's by 0.18 eV (about 5%) in one of 11 Å. The search for forms had one round unless the method says two, and it can miss a lower one, above all in a glass. After one round, a harder search put some charge over 0.1 eV lower in r²SCAN in 18 of 70 random defects, by 0.55 eV on average (19% of those formation energies) and up to 1.3. After two, a third round did so in 8 of 50 others, by 0.47 eV on average (23% of those formation energies) and up to 1.0. A state with fewer than two unpaired electrons had our DFT code's light search for lower electronic states, and its standard one lowered none of 180 such states. In 139 defects, VASP's r²SCAN levels on the same structures differed by 0.02 eV on average (0.8% of the first layer's HSE06 gap). In 73 cases drawn at random, a wider search from another seed found a passivated form over 0.1 eV lower in r²SCAN for 21, by up to 3.44 eV (74% of its binding energy). In 69 cases, VASP's r²SCAN binding energy on the same structures differed by 0.03 eV on average (0.5%).", "notes": ["The stack was built round an H atom at this site, so a larger passivant may have less room than one that was there as the insulator grew.", "In each charge the search preferred forms in which the passivant stays as a cap on that atom. One with other bonds can be lower.", "At a level outside the gap of Si₀.₅Ge₀.₅, one of the two charges would in time give its carrier to those bands. It stays at the defect here, since this thin cell's gap is wider or its own atoms hold it.", "Bare: The defect may have further levels in its own layer's wider gap, since a charge whose orbital lies in the bands of Si₀.₅Ge₀.₅ can't be kept on it here.", "With the passivant: The defect may have further levels in its own layer's wider gap, since a charge whose orbital lies in the bands of Si₀.₅Ge₀.₅ can't be kept on it here.", "With the passivant: In charge −1 it lies 4.3 Å into the amorphous SiO₂ from interface 2, strained Si₀.₅Ge₀.₅(001) under SiO₂."], "conventions": "Edges, levels and orbitals count from each functional's own valence edge of Si₀.₅Ge₀.₅, where that layer comes nearest to the bare defect. A built-in field makes that edge vary with depth, which moves any energy that changes the charge. A binding energy is what it takes to remove the passivant, and a reaction energy is negative where passivation gives energy off. A solid element has its r²SCAN structure, a dense k-mesh, and no spin unless it's Cr, Mn, Fe, Co or Ni. An energy at an edge or at mid-gap has the Fermi level there in Si₀.₅Ge₀.₅, and each defect in its lowest held charge. Atoms keep their numbers in the clean stack, added ones follow those, and z runs across the layers. Each near atom is at its periodic image nearest the defect, so a bond may cross the cell's edge. An IAO charge is an atom's charge in our DFT code's intrinsic atomic orbitals.", "band_edges_eV": {"HSE06": {"Si₀.₅Ge₀.₅": {"valence": 0.0, "conduction": 0.74}, "amorphous SiO₂": {"valence": -4.48, "conduction": 2.99}}, "HISS": {"Si₀.₅Ge₀.₅": {"valence": 0.0, "conduction": 0.98}, "amorphous SiO₂": {"valence": -5.02, "conduction": 3.53}}, "TASK": {"Si₀.₅Ge₀.₅": {"valence": 0.0, "conduction": 0.72}, "amorphous SiO₂": {"valence": -4.24, "conduction": 4.25}}, "r²SCAN": {"Si₀.₅Ge₀.₅": {"valence": 0.0, "conduction": 0.42}, "amorphous SiO₂": {"valence": -3.85, "conduction": 2.51}}, "G₀W₀ from HSE06, in the bulk crystal, on HSE06's scale, with no like correction to the defect's levels": {"known_error": "G₀W₀'s edges aren't shown to be better than the hybrids'. It has no vertex terms or vibrations, its gap of Si is 1.41 eV, or 26% over the 1.12 measured at room temperature, and a start from r²SCAN made seven crystals' gaps 6 to 15% narrower.", "Si₀.₅Ge₀.₅": {"valence": -0.55, "conduction": 0.43}}}, "binding_energy_eV": {"against a free S atom": {"with both in charge 0": {"HSE06": 3.75, "HISS": 3.77, "r²SCAN": 4.08}, "with both in charge −1": {"HSE06": 4.98, "HISS": 5.12, "r²SCAN": 5.18}, "at the valence edge": {"HSE06": 4.02, "HISS": 3.77, "r²SCAN": 4.44}, "at mid-gap": {"HSE06": 4.39, "HISS": 4.27, "r²SCAN": 4.65}, "at the conduction edge": {"HSE06": 4.76, "HISS": 4.76, "r²SCAN": 4.86}}}, "reaction_energy_at_mid-gap_eV": {"exchanging atoms with orthorhombic S₈": {"HSE06": -1.55, "HISS": -1.57, "r²SCAN": -1.7}, "from H₂S, giving off H₂": {"HSE06": -1.12, "HISS": -1.08, "r²SCAN": -1.42}}, "effect on the gap of Si₀.₅Ge₀.₅": {"bare, it is neutral across the gap; with the passivant, it has the charge −1 across the gap, as a fixed charge or an ionised acceptor": ["HSE06", "HISS", "TASK", "r²SCAN"]}, "lowest_held_charges_as_the_Fermi_level_rises_through_that_gap": {"bare": {"HSE06": ["0"], "HISS": ["0"], "TASK": ["0"], "r²SCAN": ["0"]}, "passivated": {"HSE06": ["−1"], "HISS": ["−1"], "TASK": ["−1"], "r²SCAN": ["−1"]}}, "charge_transition_levels_eV": {"bare": {"+1/0": {"HSE06": -0.44, "HISS": -0.28, "TASK": -0.66, "r²SCAN": -0.76}, "0/−1": {"HSE06": 0.96, "HISS": 1.35, "TASK": 1.12, "r²SCAN": 0.74}}, "passivated": {"0/−1": {"HSE06": -0.27, "HISS": -0.01, "TASK": -0.74, "r²SCAN": -0.36}}}, "agreement_of_the_functionals": {"spread_of_the_binding_energy_at_mid-gap": "0.38 eV, or 9% of HSE06's binding energy", "all_give_the_reaction_with_the_elements_one_sign": true}, "bare_at_mid-gap_in_HSE06": [{"charge": "0", "net_spin_moment_mu_B": 1, "atoms": [{"atom": "Si112", "bonds_angstrom": {"O195": 1.63, "O199": 1.636, "O151": 1.637}, "bond_angles_degrees": [106.3, 109.7, 111.7], "iao_charge": 1.4, "iao_charge_in_the_clean_stack": 1.59}], "largest_move_of_a_host_atom_angstrom": {"within 5 Å": 1.03, "beyond": 0.07}, "hirshfeld_spins": {"Si112": 0.63}, "hyperfine_couplings_MHz": [{"atom": "Si112", "isotope": "Si-29", "isotropic": -1135.4, "principal_values": [-1249.5, -1078.5, -1078.2]}, {"atom": "O151", "isotope": "O-17", "isotropic": -72.7, "principal_values": [-92.8, -63.1, -62.2]}, {"atom": "O199", "isotope": "O-17", "isotropic": -67.7, "principal_values": [-91.0, -56.7, -55.4]}, {"atom": "O195", "isotope": "O-17", "isotropic": -53.9, "principal_values": [-80.0, -41.4, -40.3]}], "localised_orbitals": [{"eV": -1.24, "spin": "up", "filling": 1.0, "share_on_the_near_atoms": 0.64, "largest_shares": {"Si112": 0.37, "O195": 0.07, "O199": 0.06}}], "included_correction_for_periodic_images_eV": 0.0}], "passivated_in_HSE06": [{"charge": "0", "net_spin_moment_mu_B": 1, "atoms": [{"atom": "S209", "bonds_angstrom": {"Si112": 2.113}, "iao_charge": -0.22}, {"atom": "Si112", "bonds_angstrom": {"O195": 1.611, "O199": 1.616, "O151": 1.634, "S209": 2.113}, "bond_angles_degrees": [105.6, 106.6, 109.0, 110.9, 111.8, 112.8], "iao_charge": 1.61, "iao_charge_in_the_clean_stack": 1.59}], "new_bonds_angstrom": {"Si112–S209": 2.11}, "largest_move_of_a_host_atom_angstrom": {"within 5 Å": 0.14, "beyond": 0.07}, "hirshfeld_spins": {"S209": 0.86}, "hyperfine_couplings_MHz": [{"atom": "S209", "isotope": "S-33", "isotropic": 8.5, "principal_values": [-77.1, -76.8, 179.5]}, {"atom": "Si112", "isotope": "Si-29", "isotropic": 30.8, "principal_values": [29.4, 31.1, 31.9]}, {"atom": "O178", "isotope": "O-17", "isotropic": -10.0, "principal_values": [-14.6, -7.7, -7.6]}, {"atom": "O195", "isotope": "O-17", "isotropic": -4.2, "principal_values": [-12.2, -0.3, -0.2]}], "localised_orbitals": [{"eV": -2.75, "spin": "up", "filling": 1.0, "share_on_the_near_atoms": 0.86, "largest_shares": {"S209": 0.73}}, {"eV": -2.4, "spin": "down", "filling": 1.0, "share_on_the_near_atoms": 0.85, "largest_shares": {"S209": 0.72}}, {"eV": -0.32, "spin": "down", "filling": 0.0, "share_on_the_near_atoms": 0.98, "largest_shares": {"S209": 0.82}}], "included_correction_for_periodic_images_eV": 0.0}, {"charge": "−1", "net_spin_moment_mu_B": 0, "atoms": [{"atom": "S209", "bonds_angstrom": {"Si112": 2.009}, "iao_charge": -0.79}, {"atom": "Si112", "bonds_angstrom": {"O195": 1.655, "O199": 1.667, "O151": 1.681, "S209": 2.009}, "bond_angles_degrees": [100.8, 102.6, 104.5, 114.8, 115.6, 116.5], "iao_charge": 1.47, "iao_charge_in_the_clean_stack": 1.59}], "new_bonds_angstrom": {"Si112–S209": 2.01}, "largest_move_of_a_host_atom_angstrom": {"within 5 Å": 1.35, "beyond": 0.23}, "localised_orbitals": [{"eV": -2.39, "spin": "both", "filling": 1.0, "share_on_the_near_atoms": 0.39, "largest_shares": {"S209": 0.22, "Si112": 0.07}}, {"eV": -0.15, "spin": "both", "filling": 1.0, "share_on_the_near_atoms": 0.99, "largest_shares": {"S209": 0.78}}, {"eV": -0.05, "spin": "both", "filling": 1.0, "share_on_the_near_atoms": 0.99, "largest_shares": {"S209": 0.81}}], "included_correction_for_periodic_images_eV": 0.18, "near_atoms_angstrom": {"Si112": [-0.39, -0.68, 0.36], "S209": [0.37, 0.82, -0.74], "O151": [0.73, -1.73, 1.04], "O199": [-1.38, -0.24, 1.64], "O195": [-1.35, -1.74, -0.48], "Si130": [2.02, -2.5, 0.49], "O143": [3.02, -1.42, -0.18], "H115": [-0.65, 2.57, -2.23], "Si121": [-1.86, -2.25, -1.89], "Si129": [-2.32, 0.56, 2.64], "O145": [-1.68, -1.18, -3.09], "O178": [0.58, 3.34, 1.59], "O162": [-1.77, 3.46, 0.33], "O164": [1.63, -3.62, -0.62], "O202": [2.89, 2.16, 1.91], "O189": [-3.04, 1.87, 2.0], "Si142": [-0.46, 4.28, 0.78], "O114": [-0.93, 3.4, -2.64], "O160": [-1.15, -3.46, 3.45]}}], "higher_forms_with_the_passivant": {"charge −1": {"r²SCAN": [{"eV_higher": 0.86, "net_spin_moment_mu_B": 0, "new_bonds_angstrom": {"Si112–S209": 2.11, "H115–S209": 1.36}, "broken_bonds_angstrom": {"O114–H115": 2.28}}]}}, "charges_tried_and_not_held_with_the_passivant": {"HSE06": {"+1": "a hole lay in the stack's own filled states, wholly or in part"}, "r²SCAN": {"+1": "a hole lay in the stack's own filled states, wholly or in part"}}, "run_times": ["r²SCAN relaxation in our DFT code, 9 runs (207 to 208 atoms): 57 to 346 s each on 16 vCPUs (AMD EPYC, Intel Xeon).", "search of the defect's forms with the learned potential PET-MAD, 3 runs (207 to 208 atoms): 152 to 403 s each on 16 vCPUs (AMD EPYC, Intel Xeon).", "r²SCAN single point with a search for lower states in our DFT code, 4 runs (207 to 208 atoms): 107 to 174 s each on 16 vCPUs (AMD EPYC, Intel Xeon).", "r²SCAN rough single points on the proposed forms in our DFT code, 4 runs (207 to 208 atoms): 37 to 120 s each on 16 vCPUs (AMD EPYC, AMD EPYC 9755, Intel Xeon 6975P-C).", "HSE06 relaxation in our DFT code (208 atoms): 292 s on 16 vCPUs (AMD EPYC).", "HSE06 single point with a search for lower states in our DFT code, 4 runs (207 to 208 atoms): 31 to 37 s each on one H200.", "HSE06 relaxation in our DFT code, 3 runs (207 atoms): 14 to 21 s each on one H200.", "HISS single point with a search for lower states in our DFT code, 3 runs (207 atoms): 53 to 61 s each on one H200.", "HISS single point with a search for lower states in our DFT code, 3 runs (208 atoms): 50 to 96 s each on one H100.", "TASK single point with a search for lower states in our DFT code, 4 runs (207 to 208 atoms): 99 to 246 s each on 16 vCPUs (AMD EPYC, Intel Xeon).", "r²SCAN relaxation in our DFT code, 9 runs (208 atoms): 14 to 36 s each on one H100.", "relaxations with a learned potential, and not DFT, 4 runs (208 atoms): 6 to 16 s each on one shared H100.", "r²SCAN single point with a search for lower states in our DFT code, 2 runs (208 atoms): 18 to 50 s each on one H100.", "HSE06 relaxation in our DFT code, 3 runs (208 atoms): 15 to 93 s each on one H100.", "HSE06 single point with a search for lower states in our DFT code, 2 runs (208 atoms): 36 to 107 s each on one H100.", "TASK single point with a search for lower states in our DFT code, 2 runs (208 atoms): 12 to 33 s each on one H100."]}